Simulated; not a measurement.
{"formula": "Mo3SnN", "space_group": "Pm-3m", "property": "relaxed structure and formation energy", "method": {"name": "r²SCAN", "program": "dft", "known_error": "On compounds other than oxides and halides in our tests, it missed measured formation enthalpies by 0.06 eV per atom and volumes by 1.6% on average. Its competing phases and elements may have used any of our builds. Put on one zero, their energies agreed within 0.13 meV per atom in nine of ten, but about one magnetic run in fifty ended in another state."}, "notes": ["A learned potential took the relaxation's first steps, and DFT finished it. No distortion of lower symmetry was looked for, except any that an order of spins or orbitals brings, so the crystal may be unstable against one.", "The values with spin–orbit coupling rest on a further run, with no atom moved. All the others leave it out.", "The hull is built from a list of measured and predicted phases of these elements, in the same method. Most of those were relaxed by a learned potential and then loosely by DFT, which in a few left the potential's cell as it was.", "In our tests the cohesive energies of 22 transition metals missed by 0.4 eV per atom on average, and a compound carries its elements' errors in proportion.", "The states at the Fermi level are averaged over about 0.1 eV.", "The formation energy is relative to bcc Mo, grey Sn and N₂ molecules.", "Our list of phases has no other structure of this formula, so none was compared."], "values": {"formation_energy_eV_per_atom": -0.087, "energy_above_hull_meV_per_atom": 131, "cohesive_energy_eV_per_atom": 5.08, "band_gap_eV": 0.0, "states_at_fermi_level_per_eV_per_atom": 0.53, "unenhanced_sommerfeld_coefficient_mJ_per_K2_per_mol_of_atoms": 1.25, "density_g_per_cm3": 9.67, "volume_Å3_per_atom": 14.44, "magnetic_order": "none", "formation_energy_with_spin_orbit_eV_per_atom": -0.085, "band_gap_with_spin_orbit_eV": 0.0, "states_at_fermi_level_with_spin_orbit_per_eV_per_atom": 0.54, "dimensions_of_bonding": 3, "is_polar": false, "nearest_neighbours_Å": {"Mo–N": 2.08, "Mo–Sn": 2.94}, "neighbours": {"Mo": "2 N at 2.08 Å (180° apart), 8 Mo at 2.94 Å and 4 Sn at 2.94 Å", "Sn": "12 Mo at 2.94 Å [cuboctahedron]", "N": "6 Mo at 2.08 Å [NMo₆ octahedron]"}, "lowest_mixture_of_other_formulas": [{"formula": "Mo", "share_of_atoms": 0.433}, {"formula": "Mo5N6", "space_group": "P6_3/mcm", "share_of_atoms": 0.367, "formation_energy_eV_per_atom": -0.595, "structure_is_by_analogy": true}, {"formula": "Sn", "share_of_atoms": 0.2}], "energy_above_that_mixture_meV_per_atom": 131}, "structure": {"cell": {"a": 4.164}, "sites": [["Mo", "3c", 0, 0.5, 0.5], ["Sn", "1a", 0, 0, 0], ["N", "1b", 0.5, 0.5, 0.5]], "relaxed_in": "r²SCAN", "before_relaxation": {"source": "a calculated one from the Open Quantum Materials Database", "space_group": "Pm-3m", "cell": {"a": 4.187}, "sites": [["Mo", "3c", 0, 0.5, 0.5], ["Sn", "1a", 0, 0, 0], ["N", "1b", 0.5, 0.5, 0.5]]}}, "notes_on_the_results": {"notes": ["No lower state came from starting with parallel or opposed spins."]}, "run_times": {"relaxation_and_ground_state": ["The learned potential PET-MAD, first guess at the structure, which DFT may not use (5 atoms): 11 s on 4 vCPUs (AMD EPYC).", "r²SCAN single point, 11 runs: from 3 s (5 atoms, 128 k-points, spin-polarised) to 17 s (10 atoms, 6×6×6 k-mesh, spin-polarised, light settings) on 4 vCPUs, summing to 81 s.", "r²SCAN relaxation (5 atoms, 500 k-points, 4 steps): 11 s on 4 vCPUs (Intel Xeon).", "r²SCAN single point with band energies (5 atoms, 686 k-points, bands at 118 k-points): 13 s on 4 vCPUs (Intel Xeon).", "r²SCAN single point with density of states (5 atoms, 256 k-points, 2,048-point k-mesh for the density of states): 5 s on 4 vCPUs (AMD EPYC).", "r²SCAN+SOC single point with density of states (5 atoms, 256 k-points, 2,048-point k-mesh for the density of states): 8 s on 4 vCPUs (AMD EPYC).", "Together these used 8.6 vCPU-minutes."]}}